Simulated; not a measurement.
{"property": "migration barrier of a dopant or an impurity", "host": "Si", "host_structure": "diamond-cubic", "guest": "Mo", "defect": "interstitial Mo", "charge": 0, "unpaired_electrons": 0, "choice_of_charge": "A rough first look in r²SCAN tried the charges +2, +1 and 0. This one was taken as the lowest of those over part of the gap. It needn't be the stable one at a given Fermi level.", "definition": "The highest point of the lowest path that was found on which the guest can travel without end in at least one direction, counted from the defect's lowest form (a form is a relaxed local minimum), at a fixed charge and spin. As for diffusion in equilibrium, the path needn't pass through that form, though a guest that starts there has to get out of it first. The guest may take a host atom's site while that atom stays beside it (within 3.3 Å for the lowest form, unless the path has a lower one, and about 4.7 Å on the way, or 0.3 Å more in the larger cell). It leaves out the energy to form the defect, and any trapping at others.", "method": "Plane-wave PAW DFT in our DFT code, on the host's r²SCAN lattice, with the supercell fixed and all atoms free. Forms were relaxed from many starts and joined by climbing-image elastic bands, in r²SCAN at 420 eV, in 64 sites with 2×2×2 k-points. The search then went on from its low forms and hops in 216 sites with one mean-value k-point. In all it took 113 relaxations and 48 bands in r²SCAN. r²SCAN's barrier is from single points on the deciding structures, at 520 eV with 2×2×2 k-points. HSE06's adds to each of those the change from r²SCAN to HSE06 in the 64-site cell, where both relaxed the forms and the bands. HSE06 had no search of its own. The barrier has no spin polarisation. Single points at 420 eV, with the searches' k-points, then tested the lowest form and the highest saddle against r²SCAN's triplet and, if that lay under 2.5 eV above, against a start with opposite spins. Warnings about magnetism can come from those. There is no zero-point, thermal, spin–orbit or added dispersion term.", "known_errors": "Against measured barriers of interstitials, r²SCAN missed 13 in covalent semiconductors, mostly silicon, by 0.11 eV on average (at worst 0.75 too low); 5 of H, Li and He in TiO₂, SnO₂ and In₂O₃ by 0.42 eV on average (at worst 1.15 too low); and 10 loosely measured ones, most in nitrides, by 0.43 eV on average (at worst 1.15 too low). HSE06 did about as well. None was of a halogen or in HfO₂, ZrO₂ or Al₂O₃, and a measured barrier can include trapping or be along a harder direction. The search can miss a lower form or path. A second one, with other random starts and twice the effort, moved 3 of 97 barriers by over 0.1 eV. VASP, on the same structures, came within 0.02 eV of 18 r²SCAN barriers of closed-shell defects in hosts with a gap, on average, and 0.11 at worst.", "doubts": ["Some of these results are doubtful; see the notes after them."], "migration_barrier_eV": {"r2SCAN": 2.6, "HSE06": 2.61}, "r2SCAN_barrier_is_for_travel": "in all three dimensions", "directions": {"about": "These are r²SCAN's as relaxed, and those by extent count from form A. Directions and planes are in the conventional cell, and stand for their equivalents, which together may span more dimensions than one path does. All but the lowest had a lighter search, and so are upper bounds.", "r2SCAN_barriers_by_extent_of_travel_eV": {"in all three dimensions": 2.56}}, "path": {"about": "Structures and energies here are r²SCAN's as relaxed, before the final single points, and energies count from form A. A letter stands for all of a form's copies by symmetry, and a hop may be taken either way. Up to five of the lowest forms are listed, with those on the path. Other atoms than those named may lie well off their sites. A hop's end can differ from its form's energy, since with few k-points the copies do, and since nearly alike structures count as one form.", "forms": {"A": {"r2SCAN_energy_eV": 0.0, "is": "Mo between the sites. Nearest to the guest are 4 Si at 2.43 to 2.44 Å and 6 Si at 2.74 to 2.76 Å."}, "B": {"r2SCAN_energy_eV": 2.44, "is": "Mo between the sites. Nearest to the guest are 6 Si at 2.35 to 2.46 Å."}, "C": {"r2SCAN_energy_eV": 2.48, "is": "Mo between the sites. Nearest to the guest are 6 Si at 2.38 to 2.48 Å."}, "D": {"r2SCAN_energy_eV": 2.58, "is": "Mo on a site of Si, with a displaced Si atom 2.3 Å from it. Nearest to the guest are 5 Si at 2.26 to 2.46 Å."}, "E": {"r2SCAN_energy_eV": 2.83, "is": "Mo on a site of Si, with a displaced Si atom 2.5 Å from it. Nearest to the guest are 5 Si at 2.41 to 2.45 Å."}}, "hops": [{"hop": 1, "between": ["A", "B"], "largest_moves": "Mo by 1.2 Å", "r2SCAN_energies_along_it_eV": [0.0, 0.0, 1.53, 2.56, 2.5], "is_the_highest": true, "its_moments_or_occupations_change_on_the_way": true}], "a_sequence_of_hops_that_repeats": [1, 1], "at_the_highest_saddle": "Nearest to the guest are 6 Si at 2.38 to 2.55 Å."}, "other_spins_with_energies_over_this_lowest_form": [{"unpaired_electrons": 2, "lowest_form_eV": {"r2SCAN": 0.53, "HSE06": 0.59}, "top_of_its_path_eV": {"r2SCAN": 2.26, "HSE06": 2.2}}, {"unpaired_electrons": 4, "lowest_form_eV": {"r2SCAN_in_the_smaller_cell": 0.93}, "top_of_its_path_eV": {"r2SCAN_in_the_smaller_cell": 2.32}}], "r2SCAN_as_relaxed_by_sites_in_the_supercell_eV": {"64": 2.56, "216": 2.56, "64, for the larger cell's form and saddle": 2.56}, "structures": {"about": "The cells are the host's r²SCAN ones. The atoms are those within 4.5 Å of the guest, in Å from it, as r²SCAN relaxed them. The saddle needn't lie beside the lowest form.", "space_group": "Fd-3m (227)", "conventional_cell_ang": [[5.444, 0.0, 0.0], [0.0, 5.444, 0.0], [0.0, 0.0, 5.444]], "supercell_ang": [[0.0, -16.332, 0.0], [-16.332, 0.0, 0.0], [0.0, 0.0, -16.332]], "lowest_form": ["Mo 0.00 0.00 0.00", "Si -1.40 1.40 -1.40", "Si 1.41 1.40 1.41", "Si 1.41 -1.41 -1.40", "Si -1.41 -1.41 1.41", "Si -2.74 0.00 0.01", "Si 0.01 0.00 -2.75", "Si 0.01 2.75 0.00", "Si 0.00 -2.75 0.00", "Si 0.00 0.00 2.75", "Si 2.76 0.00 0.00"], "highest_saddle": ["Mo 0.00 0.00 0.00", "Si 0.36 -0.62 2.27", "Si 2.02 1.07 0.73", "Si -2.33 -0.47 -0.42", "Si -0.84 1.01 -2.07", "Si -1.02 -2.07 0.88", "Si 0.49 2.42 -0.65", "Si 1.78 -1.71 -1.86", "Si 0.43 -3.19 -0.54", "Si 3.26 -0.40 -0.57", "Si 0.46 -0.42 -3.35", "Si -0.94 0.90 3.54", "Si -0.93 3.64 0.80", "Si -2.29 2.27 2.17", "Si -3.71 0.94 0.85", "Si 1.83 -1.84 3.58", "Si -3.62 -1.78 -1.88"]}, "notes_on_the_results": {"doubts": ["At the highest saddle the closed shell isn't the lowest electronic state. With opposite spins free to part, and no net moment, a single point is lower in r²SCAN by 0.20 eV; in HSE06, on r²SCAN's structure in the smaller cell, by 0.18 eV; in HSE06, at its own highest saddle in the smaller cell, by 0.17 eV. In r²SCAN a state with two unpaired electrons is 0.31 eV lower than the closed shell. The barrier as calculated is the closed shell's, and so may be too high.", "If the spin changes on the way, to 2 unpaired electrons, the barrier in r²SCAN could be as low as 2.26 eV. The crossing between the spins wasn't calculated.", "If the spin changes on the way, to 2 unpaired electrons, the barrier in HSE06 could be as low as 2.20 eV. The crossing between the spins wasn't calculated.", "If the spin changes on the way, to 4 unpaired electrons, the barrier in r²SCAN in the smaller cell could be as low as 2.32 eV. The crossing between the spins wasn't calculated."]}, "warnings_in_any_run_including_those_set_aside": {"cutoff_below_recommended": "The cutoff of 420 eV is below the recommended 500 eV.", "changed_orbitals": "An atom's p, d or f electrons moved to other orbitals or atoms between two SCF runs.", "neb_electronic_states": "The barrier may be based on energies from two different electronic states.", "neb_end_point": "The last end point has a residual force of 0.148 eV/Å, so the barrier from this end point is underestimated.", "lost_moment": "An atom or the cell lost its initial magnetic moment."}, "run_times": ["a first look at one charge, with several r²SCAN relaxations side by side, in our DFT code (65 atoms): 527 s on 16 vCPUs (AMD EPYC).", "a stretch of the search, which is many r²SCAN relaxations and elastic bands, in our DFT code, 6 runs (65 to 217 atoms): 1,155 to 7,050 s each on 16 vCPUs (AMD EPYC).", "r²SCAN single point, in our DFT code, 12 runs (65 atoms): 14 to 106 s each on 16 vCPUs (AMD EPYC).", "r²SCAN single point, at the higher cutoff and on the finer mesh, in our DFT code, 4 runs (217 atoms): 145 to 408 s each on 16 vCPUs (AMD EPYC).", "relaxations in r²SCAN and then in HSE06, in our DFT code, 2 runs (65 atoms): 99 to 471 s each on 16 vCPUs (AMD EPYC).", "elastic bands in r²SCAN and then in HSE06, with their ends' relaxations, in our DFT code, 2 runs (65 atoms): 818 to 1,388 s each on 16 vCPUs (AMD EPYC).", "HSE06 single point, in our DFT code, 2 runs (65 atoms): 109 to 197 s each on 16 vCPUs (AMD EPYC).", "r²SCAN single points that test a closed shell against spin-polarised states, in our DFT code (217 atoms): 581 s on 16 vCPUs (AMD EPYC).", "r²SCAN and HSE06 single points that test a closed shell against spin-polarised states, in our DFT code, 2 runs (65 atoms): 682 to 748 s each on 16 vCPUs (AMD EPYC).", "elastic bands in r²SCAN and then in HSE06, with their ends' relaxations, in our DFT code (65 atoms): 1,694 s on 32 vCPUs (AMD EPYC)."]}